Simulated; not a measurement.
{"formula": "Li3AuS2", "space_group": "Ibam", "property": "phonon spectrum", "method": {"name": "harmonic phonons by finite displacements in r²SCAN", "program": "The DFT code for the forces and phonopy 4.13 for the interpolation, with our own scripts for the force constants and sums", "known_error": "In our tests of r²SCAN on insulators without moments, the highest optical frequency at Γ, without any longitudinal shift, was typically 1.3% from the measured one (91 crystals) and the entropy at 298 K 1.2% (62), with nine in ten within about 6 and 4%, but one soft polar mode was 30% too low."}, "notes": ["The force constants are from frozen waves at 5 distinct wavevectors, on a superlattice that is at least 11 Å across.", "The LO–TO splitting is from Born charges and ε∞ found by perturbation theory with r²SCAN.", "The optical frequencies at Γ are without the shift of the longitudinal modes.", "The sums over the modes are given whether or not the crystal survives to each temperature, and leave out anharmonicity and thermal expansion.", "An instability between the calculated wavevectors could be missed, as could a weak one to a uniform strain.", "The Debye temperature is that of a Debye spectrum with the same mean frequency, and can lie far from the usual one, which rests on the sound waves.", "The dispersion's lines are in the reciprocal axes of the conventional cell, and run from Γ up to the wave that doubles the primitive cell. A point with * is interpolated, which is least sure for the lowest branches, and can make a real mode imaginary. At ζ = 0 the longitudinal modes have their shift for that direction.", "Wavevectors q are in the reciprocal axes of the conventional cell. After ≡ comes the shortest equivalent one.", "The values leave out spin–orbit coupling.", "The remaining notes are on the crystal's structure and ground state.", "The gap in r²SCAN is typically 20 to 30% too narrow, by our tests.", "With spin–orbit coupling a gap in r²SCAN is usually too narrow, so it needn't be nearer the real one than the gap without."], "caution": "The crystal's structure or ground state is in some doubt; see the notes after the results.", "values": {"has_imaginary_modes": false, "highest_frequency_cm-1": 442, "optical_frequencies_at_gamma_cm-1": [62, 63, 63, 94, 125, 136, 169, 174, 181, 195, 210, 229, 233, 238, 251, 251, 265, 271, 278, 284, 297, 301, 312, 331, 340, 353, 355, 356, 362, 366, 375, 380, 406], "highest_longitudinal_frequency_at_gamma_cm-1": 428, "frequencies_at_zone_boundary_cm-1": {"q = (0, 0, 1) ≡ (0, 1, 0)": [45, 48, 54, 63, 68, 68, 83, 135, 137, 161, 165, 169, 172, 227, 231, 233, 235, 238, 253, 259, 265, 269, 287, 310, 324, 326, 327, 333, 340, 355, 358, 368, 386, 402, 426, 442], "q = (1/2, 1/2, 0)": [46, 49, 54, 61, 61, 68, 107, 107, 135, 139, 175, 194, 195, 199, 228, 251, 253, 260, 277, 279, 281, 297, 304, 305, 306, 310, 318, 327, 330, 340, 358, 364, 364, 392, 400, 420], "q = (0, 1/2, 1/2)": [49, 49, 51, 51, 59, 59, 128, 128, 151, 151, 168, 168, 198, 198, 233, 233, 246, 246, 256, 256, 282, 282, 301, 301, 305, 305, 337, 337, 356, 356, 361, 361, 380, 380, 410, 410], "q = (1/2, 0, 1/2)": [50, 50, 51, 51, 59, 59, 108, 108, 149, 149, 179, 179, 195, 195, 244, 244, 255, 255, 278, 278, 296, 296, 308, 308, 310, 310, 327, 327, 347, 347, 360, 360, 366, 366, 384, 384]}, "dispersion_cm-1": {"(ζ, 0, 0)": {"ζ = 0": [0, 0, 0, 62, 63, 63, 94, 126, 136, 169, 174, 181, 195, 210, 229, 233, 237, 251, 251, 271, 278, 284, 297, 301, 308, 312, 331, 341, 353, 356, 362, 366, 375, 379, 406, 418], "ζ = 1/2*": [45, 52, 54, 57, 60, 61, 109, 122, 128, 131, 179, 193, 195, 197, 231, 245, 247, 262, 263, 276, 297, 303, 304, 306, 307, 308, 319, 324, 329, 349, 351, 362, 379, 391, 399, 412], "ζ = 1": [45, 48, 54, 63, 68, 68, 83, 135, 137, 161, 165, 169, 172, 227, 231, 233, 235, 238, 253, 259, 265, 269, 287, 310, 324, 326, 327, 333, 340, 355, 358, 368, 386, 402, 426, 442]}, "(0, ζ, 0)": {"ζ = 0": [0, 0, 0, 62, 63, 63, 94, 125, 136, 169, 174, 181, 195, 210, 229, 233, 237, 251, 251, 265, 271, 284, 297, 301, 312, 315, 331, 341, 355, 356, 362, 366, 375, 380, 406, 428], "ζ = 1/2*": [30, 37, 47, 63, 64, 64, 91, 126, 144, 159, 165, 172, 190, 220, 229, 231, 238, 250, 250, 259, 259, 285, 287, 304, 319, 322, 327, 331, 352, 356, 357, 372, 378, 400, 420, 427], "ζ = 1": [45, 48, 54, 63, 68, 68, 83, 135, 137, 161, 165, 169, 172, 227, 231, 233, 235, 238, 253, 259, 265, 269, 287, 310, 324, 326, 327, 333, 340, 355, 358, 368, 386, 402, 426, 442]}, "(0, 0, ζ)": {"ζ = 0": [0, 0, 0, 62, 63, 63, 94, 125, 136, 169, 174, 181, 195, 210, 229, 233, 238, 251, 255, 265, 271, 278, 284, 297, 301, 312, 341, 353, 355, 356, 362, 366, 375, 380, 406, 419], "ζ = 1/2*": [45, 45, 52, 53, 57, 61, 120, 139, 145, 160, 161, 172, 183, 211, 233, 233, 237, 247, 254, 264, 268, 279, 299, 305, 307, 323, 328, 340, 352, 359, 360, 363, 375, 388, 394, 420], "ζ = 1": [45, 48, 54, 63, 68, 68, 83, 135, 137, 161, 165, 169, 172, 227, 231, 233, 235, 238, 253, 259, 265, 269, 287, 310, 324, 326, 327, 333, 340, 355, 358, 368, 386, 402, 426, 442]}}, "density_of_states": {"bin_width_cm-1": 25, "percent_of_modes": [0, 5, 11, 0, 4, 5, 4, 6, 3, 8, 9, 8, 10, 8, 10, 6, 3, 0]}, "mean_frequency_cm-1": 237, "mean_frequency_by_element_cm-1": {"Li": 296, "Au": 74, "S": 230}, "debye_temperature_of_the_mean_frequency_K": 455, "widest_gap_cm-1": 15, "branch_groups": [{"branches": 6, "range_cm-1": [0, 68], "kinetic_energy_percent": {"Au": 90}}, {"branches": 30, "range_cm-1": [83, 442], "kinetic_energy_percent": {"Li": 60, "S": 38}}], "zero_point_energy_meV_per_atom": 44.1, "vibrational_free_energy_meV_per_atom": {"50 K": 43, "100 K": 40, "200 K": 26, "298 K": 2, "600 K": -113, "1000 K": -323}, "vibrational_entropy_J_per_K_mol_atoms": {"50 K": 3.3, "100 K": 8.7, "200 K": 19.4, "298 K": 27.7, "600 K": 43.9, "1000 K": 56.4}, "isochoric_heat_capacity_J_per_K_mol_atoms": {"50 K": 5.0, "100 K": 11.3, "200 K": 19.1, "298 K": 22.0, "600 K": 24.1, "1000 K": 24.6}, "isochoric_specific_heat_at_298_K_J_per_g_K": 0.468, "mean_on_site_force_constant_N_per_m": {"Li": 38, "Au": 121, "S": 119}, "rms_displacement_along_one_axis_at_298_K_Å": {"Li": 0.14, "Au": 0.116, "S": 0.107}, "rms_displacement_along_one_axis_at_0_K_Å": {"Li": 0.095, "Au": 0.039, "S": 0.055}, "rms_displacement_by_axis_at_298_K_Å": {"Li": {"a": 0.145, "b": 0.142, "c": 0.134}, "Au": {"a": 0.113, "b": 0.112, "c": 0.124}, "S": {"a": 0.105, "b": 0.107, "c": 0.108}}}, "structure": {"cell": {"a": 5.786, "b": 11.268, "c": 6.295}, "sites": [["Li", "4a", 0, 0, 0.25], ["Li", "8g", 0, 0.2723, 0.25], ["Au", "4d", 0.5, 0, 0], ["S", "8j", 0.2069, 0.1411, 0]], "relaxed_in": "r²SCAN", "starting_structure": "a measured one from the Crystallography Open Database"}, "ground_state": {"method": "r²SCAN", "program": "dft", "energy_above_hull_meV_per_atom": 0, "magnetic_order": "none"}, "notes_on_the_results": {"notes": ["The zone's boundary is listed only where a wave doubles the cell. The softest mode there has 98% of its kinetic energy on Au, and moves the atoms mostly along c. Au moves furthest.", "The remaining notes are on the crystal's structure and ground state.", "Learned potentials relaxed some other structures of this formula and put them higher, and DFT didn't calculate them, so one may still be lower."]}, "run_times": {"this_property": ["r²SCAN single point, 15 runs (12 atoms, 128 k-points): 11 to 22 s each on 4 vCPUs (AMD EPYC), summing to 4.8 min.", "r²SCAN single point, 37 runs (24 atoms, 64 k-points): 8 to 22 s each on 16 vCPUs (AMD EPYC), summing to 8.2 min.", "r²SCAN DFPT permittivity and Born charges with their ground state (12 atoms, 75 k-points, further k-points of its own for the field's response): 19 s on 16 vCPUs (AMD EPYC).", "phonopy, phonon spectrum and thermal properties from given force constants (12 atoms): 6 s on 4 vCPUs (AMD EPYC).", "phonopy, phonon density of states from given force constants (12 atoms): 4 s on 4 vCPUs (AMD EPYC).", "phonopy, phonon dispersion from given force constants (12 atoms): 2 s on 4 vCPUs (AMD EPYC).", "Together these used 2.6 vCPU-hours."]}}